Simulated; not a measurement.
{"formula": "Sr3B6O11F2", "space_group": "P2_1", "property": "Raman spectrum", "method": {"name": "harmonic modes at Γ, from force constants, Born charges and Raman tensors by perturbation theory in r²SCAN, with Placzek's formula for a powder's areas at 532 nm and 300 K, off resonance", "program": "The DFT code, with our own scripts for the modes, their symmetries and their areas", "known_error": "In our tests on 40 insulators, half of 110 measured Raman lines were met within 1.4%, and nine in ten within 7%; the line of largest area was the one that is measured strongest in 8 of 10 crystals (whose spectra we took from memory), and no efficiency was set against a measured one."}, "notes": ["Strongest means of largest area. Widths aren't calculated, and a narrow line may stand taller.", "Only a few kinds of bond are examined in naming a mode's motion, so it may also stretch others.", "Polar modes are given at their transverse frequencies, with only the Raman area that is scattered within about 15 cm⁻¹ of those. Their longitudinal and oblique waves scatter at other frequencies, and are left out of the lines, the total and the shares.", "Stability away from Γ wasn't calculated.", "The remaining notes are on the crystal's structure and ground state.", "The gap in r²SCAN is typically 20 to 30% too narrow, by our tests."], "caution": "Some of these results are doubtful; see the notes after them.", "values": {"lines_allowed_by_symmetry": 129, "strongest_line_cm-1": 330, "strongest_line_percent_of_area": 6, "strongest_line_efficiency_1e-9_per_cm_per_sr": 3.2, "total_efficiency_1e-9_per_cm_per_sr": 50, "lines": [{"frequency_cm-1": 58, "symmetry": "A", "area_percent_of_strongest": 19, "kinetic_energy_and_motion": "Sr 82%"}, {"frequency_cm-1": 84, "symmetry": "A", "area_percent_of_strongest": 51, "kinetic_energy_and_motion": "Sr 60%, O 28%"}, {"frequency_cm-1": 95, "symmetry": "B", "area_percent_of_strongest": 6, "kinetic_energy_and_motion": "Sr 73%"}, {"frequency_cm-1": 97, "symmetry": "A", "area_percent_of_strongest": 6, "kinetic_energy_and_motion": "Sr 74%, F 21%"}, {"frequency_cm-1": 103, "symmetry": "B", "area_percent_of_strongest": 8, "kinetic_energy_and_motion": "Sr 70%, O 16%"}, {"frequency_cm-1": 105, "symmetry": "A", "area_percent_of_strongest": 8, "kinetic_energy_and_motion": "Sr 67%, O 20%"}, {"frequency_cm-1": 105, "symmetry": "B", "area_percent_of_strongest": 7, "kinetic_energy_and_motion": "Sr 83%"}, {"frequency_cm-1": 108, "symmetry": "A", "area_percent_of_strongest": 10, "kinetic_energy_and_motion": "Sr 90%"}, {"frequency_cm-1": 114, "symmetry": "A", "area_percent_of_strongest": 40, "kinetic_energy_and_motion": "Sr 71%, O 18%"}, {"frequency_cm-1": 115, "symmetry": "B", "area_percent_of_strongest": 3, "kinetic_energy_and_motion": "Sr 62%, F 27%"}, {"frequency_cm-1": 122, "symmetry": "B", "area_percent_of_strongest": 8, "kinetic_energy_and_motion": "Sr 51%, O 28%, F 16%"}, {"frequency_cm-1": 122, "symmetry": "A", "area_percent_of_strongest": 21, "kinetic_energy_and_motion": "Sr 52%, F 22%, O 21%"}, {"frequency_cm-1": 124, "symmetry": "A", "area_percent_of_strongest": 16, "kinetic_energy_and_motion": "Sr 83%"}, {"frequency_cm-1": 131, "symmetry": "B", "area_percent_of_strongest": "<1", "kinetic_energy_and_motion": "Sr 83%"}, {"frequency_cm-1": 136, "symmetry": "A", "area_percent_of_strongest": 17, "kinetic_energy_and_motion": "F 42%, Sr 38%, O 17%"}, {"frequency_cm-1": 138, "symmetry": "B", "area_percent_of_strongest": 7, "kinetic_energy_and_motion": "F 46%, Sr 40%"}, {"frequency_cm-1": 141, "symmetry": "A", "area_percent_of_strongest": 8, "kinetic_energy_and_motion": "O 40%, Sr 36%, F 16%"}, {"frequency_cm-1": 146, "symmetry": "B", "area_percent_of_strongest": 5, "kinetic_energy_and_motion": "Sr 50%, O 23%, F 21%"}, {"frequency_cm-1": 149, "symmetry": "A", "area_percent_of_strongest": 8, "kinetic_energy_and_motion": "Sr 69%, O 23%"}, {"frequency_cm-1": 154, "symmetry": "A", "area_percent_of_strongest": 16, "kinetic_energy_and_motion": "F 42%, O 36%, Sr 17%"}, {"frequency_cm-1": 167, "symmetry": "B", "area_percent_of_strongest": 2, "kinetic_energy_and_motion": "Sr 45%, O 36%"}, {"frequency_cm-1": 169, "symmetry": "B", "area_percent_of_strongest": 2, "kinetic_energy_and_motion": "Sr 84%"}, {"frequency_cm-1": 177, "symmetry": "A", "area_percent_of_strongest": 30, "kinetic_energy_and_motion": "F 44%, O 34%, Sr 18%"}, {"frequency_cm-1": 181, "symmetry": "B", "area_percent_of_strongest": 4, "kinetic_energy_and_motion": "Sr 46%, F 41%"}, {"frequency_cm-1": 187, "symmetry": "B", "area_percent_of_strongest": 4, "kinetic_energy_and_motion": "O 46%, Sr 36%"}, {"frequency_cm-1": 190, "symmetry": "A", "area_percent_of_strongest": 7, "kinetic_energy_and_motion": "O 53%, Sr 30%"}, {"frequency_cm-1": 193, "symmetry": "B", "area_percent_of_strongest": 4, "kinetic_energy_and_motion": "O 81%"}, {"frequency_cm-1": 214, "symmetry": "A", "area_percent_of_strongest": 14, "kinetic_energy_and_motion": "O 80%"}, {"frequency_cm-1": 219, "symmetry": "A", "area_percent_of_strongest": 23, "kinetic_energy_and_motion": "O 60%, F 17%"}, {"frequency_cm-1": 220, "symmetry": "B", "area_percent_of_strongest": 29, "kinetic_energy_and_motion": "O 62%, Sr 21%"}, {"frequency_cm-1": 231, "symmetry": "B", "area_percent_of_strongest": 17, "kinetic_energy_and_motion": "O 66%, F 16%"}, {"frequency_cm-1": 240, "symmetry": "A", "area_percent_of_strongest": 14, "kinetic_energy_and_motion": "F 60%, O 28%"}, {"frequency_cm-1": 241, "symmetry": "B", "area_percent_of_strongest": 10, "kinetic_energy_and_motion": "O 45%, F 37%"}, {"frequency_cm-1": 242, "symmetry": "A", "area_percent_of_strongest": 20, "kinetic_energy_and_motion": "O 73%"}, {"frequency_cm-1": 248, "symmetry": "A", "area_percent_of_strongest": 37, "kinetic_energy_and_motion": "F 62%, O 29%"}, {"frequency_cm-1": 251, "symmetry": "B", "area_percent_of_strongest": 13, "kinetic_energy_and_motion": "O 44%, F 36%"}, {"frequency_cm-1": 260, "symmetry": "A", "area_percent_of_strongest": 19, "kinetic_energy_and_motion": "F 51%, O 33%"}, {"frequency_cm-1": 263, "symmetry": "B", "area_percent_of_strongest": 53, "kinetic_energy_and_motion": "F 67%, O 25%"}, {"frequency_cm-1": 270, "symmetry": "B", "area_percent_of_strongest": 10, "kinetic_energy_and_motion": "O 61%, F 28%"}, {"frequency_cm-1": 276, "symmetry": "A", "area_percent_of_strongest": 8, "kinetic_energy_and_motion": "F 57%, O 30%"}, {"frequency_cm-1": 283, "symmetry": "A", "area_percent_of_strongest": 46, "kinetic_energy_and_motion": "O 52%, F 37%"}, {"frequency_cm-1": 285, "symmetry": "B", "area_percent_of_strongest": 22, "kinetic_energy_and_motion": "O 60%, F 33%"}, {"frequency_cm-1": 289, "symmetry": "B", "area_percent_of_strongest": 12, "kinetic_energy_and_motion": "F 60%, O 32%"}, {"frequency_cm-1": 292, "symmetry": "A", "area_percent_of_strongest": 16, "kinetic_energy_and_motion": "O 80%"}, {"frequency_cm-1": 302, "symmetry": "A", "area_percent_of_strongest": 33, "kinetic_energy_and_motion": "F 49%, O 42%"}, {"frequency_cm-1": 305, "symmetry": "B", "area_percent_of_strongest": 22, "kinetic_energy_and_motion": "F 78%, O 17%"}, {"frequency_cm-1": 315, "symmetry": "A", "area_percent_of_strongest": 14, "kinetic_energy_and_motion": "O 80%, B 16%"}, {"frequency_cm-1": 320, "symmetry": "B", "area_percent_of_strongest": 6, "kinetic_energy_and_motion": "O 78%, B 19%"}, {"frequency_cm-1": 330, "symmetry": "A", "area_percent_of_strongest": 100, "kinetic_energy_and_motion": "O 84%, B 15%"}, {"frequency_cm-1": 340, "symmetry": "B", "area_percent_of_strongest": 1, "kinetic_energy_and_motion": "O 84%"}, {"frequency_cm-1": 347, "symmetry": "B", "area_percent_of_strongest": 2, "kinetic_energy_and_motion": "O 89%"}, {"frequency_cm-1": 360, "symmetry": "A", "area_percent_of_strongest": 35, "kinetic_energy_and_motion": "O 88%"}, {"frequency_cm-1": 379, "symmetry": "B", "area_percent_of_strongest": 5, "kinetic_energy_and_motion": "O 91%"}, {"frequency_cm-1": 392, "symmetry": "A", "area_percent_of_strongest": 5, "kinetic_energy_and_motion": "O 86%"}, {"frequency_cm-1": 397, "symmetry": "B", "area_percent_of_strongest": 10, "kinetic_energy_and_motion": "O 81%, B 18%"}, {"frequency_cm-1": 406, "symmetry": "A", "area_percent_of_strongest": 96, "kinetic_energy_and_motion": "O 85%"}, {"frequency_cm-1": 425, "symmetry": "B", "area_percent_of_strongest": 6, "kinetic_energy_and_motion": "O 85%"}, {"frequency_cm-1": 454, "symmetry": "A", "area_percent_of_strongest": 7, "kinetic_energy_and_motion": "O 88%"}, {"frequency_cm-1": 469, "symmetry": "A", "area_percent_of_strongest": 12, "kinetic_energy_and_motion": "O 86%"}, {"frequency_cm-1": 473, "symmetry": "B", "area_percent_of_strongest": 23, "kinetic_energy_and_motion": "O 90%"}, {"frequency_cm-1": 475, "symmetry": "B", "area_percent_of_strongest": 6, "kinetic_energy_and_motion": "O 88%"}, {"frequency_cm-1": 479, "symmetry": "A", "area_percent_of_strongest": 8, "kinetic_energy_and_motion": "O 87%"}, {"frequency_cm-1": 490, "symmetry": "A", "area_percent_of_strongest": 3, "kinetic_energy_and_motion": "O 81%, B 19%"}, {"frequency_cm-1": 499, "symmetry": "B", "area_percent_of_strongest": 10, "kinetic_energy_and_motion": "O 81%, B 18%"}, {"frequency_cm-1": 506, "symmetry": "A", "area_percent_of_strongest": 22, "kinetic_energy_and_motion": "O 92%"}, {"frequency_cm-1": 515, "symmetry": "B", "area_percent_of_strongest": 7, "kinetic_energy_and_motion": "O 92%"}, {"frequency_cm-1": 524, "symmetry": "B", "area_percent_of_strongest": 2, "kinetic_energy_and_motion": "O 81%, B 19%"}, {"frequency_cm-1": 539, "symmetry": "A", "area_percent_of_strongest": 6, "kinetic_energy_and_motion": "O 77%, B 23%"}, {"frequency_cm-1": 563, "symmetry": "B", "area_percent_of_strongest": "<1", "kinetic_energy_and_motion": "O 80%, B 20%"}, {"frequency_cm-1": 584, "symmetry": "B", "area_percent_of_strongest": "<1", "kinetic_energy_and_motion": "O 68%, B 32%"}, {"frequency_cm-1": 599, "symmetry": "A", "area_percent_of_strongest": 4, "kinetic_energy_and_motion": "O 71%, B 29%"}, {"frequency_cm-1": 606, "symmetry": "B", "area_percent_of_strongest": "<1", "kinetic_energy_and_motion": "O 64%, B 36%"}, {"frequency_cm-1": 624, "symmetry": "B", "area_percent_of_strongest": "<1", "kinetic_energy_and_motion": "O 65%, B 35%"}, {"frequency_cm-1": 629, "symmetry": "A", "area_percent_of_strongest": 2, "kinetic_energy_and_motion": "O 69%, B 31%"}, {"frequency_cm-1": 640, "symmetry": "B", "area_percent_of_strongest": 1, "kinetic_energy_and_motion": "O 71%, B 29%"}, {"frequency_cm-1": 642, "symmetry": "A", "area_percent_of_strongest": 12, "kinetic_energy_and_motion": "O 78%, B 22%"}, {"frequency_cm-1": 651, "symmetry": "B", "area_percent_of_strongest": 4, "kinetic_energy_and_motion": "O 53%, B 47%"}, {"frequency_cm-1": 666, "symmetry": "A", "area_percent_of_strongest": 21, "kinetic_energy_and_motion": "O 56%, B 44%"}, {"frequency_cm-1": 674, "symmetry": "A", "area_percent_of_strongest": 7, "kinetic_energy_and_motion": "O 69%, B 31%"}, {"frequency_cm-1": 682, "symmetry": "A", "area_percent_of_strongest": 46, "kinetic_energy_and_motion": "B 56%, O 44%"}, {"frequency_cm-1": 700, "symmetry": "B", "area_percent_of_strongest": 4, "kinetic_energy_and_motion": "O 57%, B 43%"}, {"frequency_cm-1": 705, "symmetry": "A", "area_percent_of_strongest": 15, "kinetic_energy_and_motion": "O 51%, B 49%"}, {"frequency_cm-1": 709, "symmetry": "B", "area_percent_of_strongest": 2, "kinetic_energy_and_motion": "O 61%, B 39%"}, {"frequency_cm-1": 724, "symmetry": "B", "area_percent_of_strongest": 7, "kinetic_energy_and_motion": "O 76%, B 24%"}, {"frequency_cm-1": 727, "symmetry": "A", "area_percent_of_strongest": 30, "kinetic_energy_and_motion": "O 83%, B 17%"}, {"frequency_cm-1": 734, "symmetry": "B", "area_percent_of_strongest": 10, "kinetic_energy_and_motion": "O 57%, B 43%"}, {"frequency_cm-1": 738, "symmetry": "A", "area_percent_of_strongest": 29, "kinetic_energy_and_motion": "O 88%"}, {"frequency_cm-1": 760, "symmetry": "A", "area_percent_of_strongest": 11, "kinetic_energy_and_motion": "O 50%, B 49%"}, {"frequency_cm-1": 783, "symmetry": "B", "area_percent_of_strongest": "<1", "kinetic_energy_and_motion": "O 64%, B 36%"}, {"frequency_cm-1": 787, "symmetry": "B", "area_percent_of_strongest": "<1", "kinetic_energy_and_motion": "O 69%, B 31%"}, {"frequency_cm-1": 801, "symmetry": "B", "area_percent_of_strongest": "<1", "kinetic_energy_and_motion": "O 66%, B 34%"}, {"frequency_cm-1": 808, "symmetry": "A", "area_percent_of_strongest": 5, "kinetic_energy_and_motion": "O 68%, B 32%"}, {"frequency_cm-1": 840, "symmetry": "A", "area_percent_of_strongest": "<1", "kinetic_energy_and_motion": "B 52%, O 48%; stretches B–O"}, {"frequency_cm-1": 854, "symmetry": "A", "area_percent_of_strongest": 2, "kinetic_energy_and_motion": "B 61%, O 38%; stretches B–O"}, {"frequency_cm-1": 871, "symmetry": "B", "area_percent_of_strongest": "<1", "kinetic_energy_and_motion": "B 57%, O 43%; stretches B–O"}, {"frequency_cm-1": 883, "symmetry": "A", "area_percent_of_strongest": 14, "kinetic_energy_and_motion": "B 50%, O 50%; stretches B–O"}, {"frequency_cm-1": 892, "symmetry": "A", "area_percent_of_strongest": 2, "kinetic_energy_and_motion": "B 59%, O 41%; stretches B–O"}, {"frequency_cm-1": 893, "symmetry": "B", "area_percent_of_strongest": 2, "kinetic_energy_and_motion": "B 53%, O 47%; stretches B–O"}, {"frequency_cm-1": 905, "symmetry": "B", "area_percent_of_strongest": 5, "kinetic_energy_and_motion": "B 54%, O 46%; stretches B–O"}, {"frequency_cm-1": 905, "symmetry": "A", "area_percent_of_strongest": 5, "kinetic_energy_and_motion": "O 51%, B 49%; stretches B–O"}, {"frequency_cm-1": 910, "symmetry": "B", "area_percent_of_strongest": 1, "kinetic_energy_and_motion": "O 56%, B 44%; stretches B–O"}, {"frequency_cm-1": 932, "symmetry": "B", "area_percent_of_strongest": "<1", "kinetic_energy_and_motion": "B 56%, O 44%; stretches B–O"}, {"frequency_cm-1": 937, "symmetry": "A", "area_percent_of_strongest": 1, "kinetic_energy_and_motion": "B 56%, O 44%; stretches B–O"}, {"frequency_cm-1": 953, "symmetry": "B", "area_percent_of_strongest": "<1", "kinetic_energy_and_motion": "B 56%, O 43%; stretches B–O"}, {"frequency_cm-1": 953, "symmetry": "A", "area_percent_of_strongest": 1, "kinetic_energy_and_motion": "B 57%, O 43%; stretches B–O"}, {"frequency_cm-1": 972, "symmetry": "A", "area_percent_of_strongest": 41, "kinetic_energy_and_motion": "O 52%, B 48%; stretches B–O"}, {"frequency_cm-1": 992, "symmetry": "B", "area_percent_of_strongest": 8, "kinetic_energy_and_motion": "B 61%, O 39%; stretches B–O"}, {"frequency_cm-1": 1027, "symmetry": "B", "area_percent_of_strongest": 2, "kinetic_energy_and_motion": "B 72%, O 28%; stretches B–O"}, {"frequency_cm-1": 1030, "symmetry": "A", "area_percent_of_strongest": 3, "kinetic_energy_and_motion": "B 66%, O 34%; stretches B–O"}, {"frequency_cm-1": 1034, "symmetry": "A", "area_percent_of_strongest": 3, "kinetic_energy_and_motion": "O 58%, B 42%; stretches B–O"}, {"frequency_cm-1": 1056, "symmetry": "A", "area_percent_of_strongest": 19, "kinetic_energy_and_motion": "B 70%, O 30%; stretches B–O"}, {"frequency_cm-1": 1067, "symmetry": "B", "area_percent_of_strongest": 2, "kinetic_energy_and_motion": "B 69%, O 31%; stretches B–O"}, {"frequency_cm-1": 1071, "symmetry": "A", "area_percent_of_strongest": 4, "kinetic_energy_and_motion": "O 50%, B 50%; stretches B–O"}, {"frequency_cm-1": 1076, "symmetry": "B", "area_percent_of_strongest": 5, "kinetic_energy_and_motion": "O 58%, B 42%; stretches B–O"}, {"frequency_cm-1": 1083, "symmetry": "B", "area_percent_of_strongest": 7, "kinetic_energy_and_motion": "O 56%, B 43%; stretches B–O"}, {"frequency_cm-1": 1100, "symmetry": "A", "area_percent_of_strongest": 55, "kinetic_energy_and_motion": "O 61%, B 39%; stretches B–O"}, {"frequency_cm-1": 1107, "symmetry": "B", "area_percent_of_strongest": 10, "kinetic_energy_and_motion": "B 57%, O 43%; stretches B–O"}, {"frequency_cm-1": 1136, "symmetry": "A", "area_percent_of_strongest": 38, "kinetic_energy_and_motion": "B 59%, O 41%; stretches B–O"}, {"frequency_cm-1": 1136, "symmetry": "B", "area_percent_of_strongest": 3, "kinetic_energy_and_motion": "B 68%, O 32%; stretches B–O"}, {"frequency_cm-1": 1142, "symmetry": "A", "area_percent_of_strongest": 9, "kinetic_energy_and_motion": "B 69%, O 30%; stretches B–O"}, {"frequency_cm-1": 1156, "symmetry": "B", "area_percent_of_strongest": 4, "kinetic_energy_and_motion": "B 55%, O 45%; stretches B–O"}, {"frequency_cm-1": 1336, "symmetry": "A", "area_percent_of_strongest": 3, "kinetic_energy_and_motion": "B 74%, O 26%; stretches B–O"}, {"frequency_cm-1": 1338, "symmetry": "B", "area_percent_of_strongest": "<1", "kinetic_energy_and_motion": "B 76%, O 24%; stretches B–O"}, {"frequency_cm-1": 1356, "symmetry": "A", "area_percent_of_strongest": 3, "kinetic_energy_and_motion": "B 77%, O 23%; stretches B–O"}, {"frequency_cm-1": 1377, "symmetry": "B", "area_percent_of_strongest": "<1", "kinetic_energy_and_motion": "B 69%, O 31%; stretches B–O"}, {"frequency_cm-1": 1384, "symmetry": "A", "area_percent_of_strongest": 2, "kinetic_energy_and_motion": "B 68%, O 32%; stretches B–O"}, {"frequency_cm-1": 1396, "symmetry": "B", "area_percent_of_strongest": 1, "kinetic_energy_and_motion": "B 71%, O 29%; stretches B–O"}, {"frequency_cm-1": 1396, "symmetry": "A", "area_percent_of_strongest": 2, "kinetic_energy_and_motion": "B 72%, O 28%; stretches B–O"}, {"frequency_cm-1": 1446, "symmetry": "B", "area_percent_of_strongest": 2, "kinetic_energy_and_motion": "B 70%, O 30%; stretches B–O"}], "optical_modes_by_where_symmetry_allows_them": {"Raman and infrared": "65A + 64B"}, "mean_electronic_permittivity": 2.64}, "structure": {"cell": {"a": 6.386, "b": 8.251, "c": 9.391, "beta": 101.55}, "sites": [["Sr", "2a", 0.0192, 0, 0.2369], ["Sr", "2a", 0.4354, 0.6391, 0.4683], ["Sr", "2a", 0.4536, 0.1555, 0.9474], ["B", "2a", 0.0094, 0.3154, 0.4439], ["B", "2a", 0.0698, 0.6382, 0.1436], ["B", "2a", 0.1044, 0.8607, 0.9369], ["B", "2a", 0.1078, 0.0988, 0.6272], ["B", "2a", 0.27, 0.3782, 0.2101], ["B", "2a", 0.3289, 0.8543, 0.7334], ["O", "2a", 0.0135, 0.1935, 0.7277], ["O", "2a", 0.0518, 0.4772, 0.4487], ["O", "2a", 0.0779, 0.0367, 0.9571], ["O", "2a", 0.0881, 0.292, 0.1628], ["O", "2a", 0.136, 0.7843, 0.079], ["O", "2a", 0.1622, 0.2111, 0.5148], ["O", "2a", 0.1809, 0.7518, 0.6281], ["O", "2a", 0.2726, 0.5435, 0.2003], ["O", "2a", 0.2959, 0.8265, 0.8785], ["O", "2a", 0.3075, 0.0237, 0.692], ["O", "2a", 0.4518, 0.295, 0.2727], ["F", "2a", 0.3357, 0.4404, 0.9021], ["F", "2a", 0.3722, 0.9209, 0.3884]], "relaxed_in": "r²SCAN", "starting_structure": "a measured one from the Crystallography Open Database"}, "ground_state": {"method": "r²SCAN", "program": "dft", "energy_above_hull_meV_per_atom": 0, "magnetic_order": "none"}, "notes_on_the_results": {"notes": ["The line at 406 cm⁻¹ is 96% as strong as the strongest, so a small error could make them change places.", "In the vibration at 330 cm⁻¹, with the largest move of an atom taken as 0.1 Å, the first-order changes of length include −0.01 to +0.02 Å for B–O (1.36 to 1.52 Å long, and changing most at 1.45) and −0.07 to +0.10 Å for Sr–O (2.49 to 2.92 Å long, and changing most at 2.63).", "For the three strongest lines, the sites with at least 15% of the kinetic energy are: O10 (18%) in the A line at 330 cm⁻¹; O6 (20%) and O10 (15%) in the A line at 406 cm⁻¹; none in the A line at 1100 cm⁻¹. An element's sites are numbered in the structure's order."]}, "run_times": {"this_property": ["r²SCAN DFPT Γ-point phonons, permittivity and Born charges with their ground state (44 atoms, 24 k-points, further k-points of its own for the field's response): 3.6 min on 16 vCPUs (AMD EPYC).", "r²SCAN DFPT Raman tensors and χ⁽²⁾ with their ground state (44 atoms, 12 k-points, 36-point k-mesh for the density and further k-points of its own for the field's response): 3.0 min on 16 vCPUs (AMD EPYC).", "Together these used 1.8 vCPU-hours."]}}